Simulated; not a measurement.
{"formula": "Tl2Cd3Cl8", "space_group": "C2/m", "property": "spin–orbit splittings at the band edges", "method": {"name": "r²SCAN with spin–orbit coupling", "program": "dft", "known_error": "In our tests on 11 semiconductors with no atom heavier than tellurium, r²SCAN's split-off energies were typically 5% under the measured ones (in Carrier and Wei, arXiv:cond-mat/0403409), while its gaps are usually too narrow, and its spin splittings have had only one test against measurement (Sakano et al., arXiv:1205.3005)."}, "notes": ["The bands, and so the gap, were made self-consistent with spin–orbit coupling, with no atom moved.", "The crystal has an inversion, which with time reversal keeps every level twofold, so no band's spins are split.", "Coordinates of k are in the reciprocal axes of the conventional cell.", "The remaining notes are on the crystal's structure and ground state.", "Without spin–orbit coupling, the gap in r²SCAN+rVV10 of a halide of Tl or Pb is typically about 10% too narrow.", "With spin–orbit coupling a gap in r²SCAN+rVV10 is usually too narrow, so it needn't be nearer the real one than the gap without."], "values": {"r²SCAN_gap_without_the_coupling_eV": 3.98, "r²SCAN_gap_with_the_coupling_eV": 3.84, "valence_top_at": "near k = (0.94, 0.39, −0.08)", "conduction_bottom_at": "zone-boundary point k = (1, 0, 0)", "valence_spin_splitting_meV": 0, "valence_spin_splitting_coefficient_α_eV_Å": 0, "conduction_spin_splitting_meV": 0, "conduction_spin_splitting_coefficient_α_eV_Å": 0}, "structure": {"cell": {"a": 15.243, "b": 7.735, "c": 6.749, "beta": 107.56}, "sites": [["Tl", "4i", 0.2661, 0, 0.8337], ["Cd", "2a", 0, 0, 0], ["Cd", "4h", 0, 0.2589, 0.5], ["Cl", "4i", 0.0999, 0, 0.4017], ["Cl", "4i", 0.3891, 0, 0.5457], ["Cl", "8j", 0.0981, 0.2356, 0.8915]], "relaxed_in": "r²SCAN+rVV10", "starting_structure": "a calculated one from the Alexandria database"}, "ground_state": {"method": "r²SCAN+rVV10", "program": "dft", "energy_above_hull_meV_per_atom": 42, "magnetic_order": "none"}, "notes_on_the_results": {"notes": ["Without the coupling, neither edge is a threefold level that lies clear of the other bands, so no split-off energy is given."]}, "run_times": {"this_property": ["r²SCAN single point (13 atoms, 30 k-points): 14 s on 4 vCPUs (Intel Xeon).", "r²SCAN single point (13 atoms, 120 k-points): 5 s on 16 vCPUs (AMD EPYC).", "r²SCAN single point with band energies (13 atoms, 30 k-points, bands at 79 k-points): 13 s on 16 vCPUs (Intel Xeon).", "r²SCAN single point with band energies, 2 runs (13 atoms, 30 k-points): 24 s (bands at 24 k-points) and 25 s (bands at 15 k-points) on 4 vCPUs (Intel Xeon).", "r²SCAN+SOC single point with band energies (13 atoms, 30 k-points, with a search for the band edges over many further k-points): 24 s on 16 vCPUs (Intel Xeon).", "Together these used 15 vCPU-minutes."]}}